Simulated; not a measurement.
{"formula": "CaCuF4", "space_group": "I4_1/a", "property": "magnetic ground state among collinear orders", "method": {"name": "r²SCAN+U (U = 3 eV on Cu)", "program": "dft", "known_error": "It can choose the wrong order, or give one to a crystal that really has none, and on three antiferromagnets of divalent Cu in our tests, r²SCAN with a U made the strongest coupling 1.3 to 1.9 times the measured one. Its competing phases and elements may have used any of our builds. Put on one zero, their energies agreed within 0.13 meV per atom in nine of ten, but about one magnetic run in fifty ended in another state."}, "notes": ["The moments are spins alone, and a site's is that within a sphere whose radius is about 0.4 of its atom's shortest bond.", "In our tests on five chlorides and bromides, the gap in r²SCAN with a U was up to 1.5 eV too narrow. We have tested no fluoride, whose gap may be several eV too narrow."], "caution": "Some of these results are doubtful; see the notes after them.", "structure": {"origin_choice": 2, "cell": {"a": 5.404, "c": 10.5}, "sites": [["Ca", "4a", 0, 0.25, 0.125], ["Cu", "4b", 0, 0.25, 0.625], ["F", "16f", 0.1543, 0.0392, 0.3106]], "relaxed_in": "r²SCAN+U (U = 3 eV on Cu)", "starting_structure": "a calculated one from the Alexandria database"}, "values": {"magnetic_order": "antiferromagnetic", "kind_of_order_is_decided_in_this_method": true, "net_moment_μB_per_formula_unit": 0.0, "site_moments_μB": {"Cu": [0.8, -0.8], "F": [0.04, -0.04]}, "list_of_orders": [{"order": "the ground state's order (spins opposed in all of the Cu–Cu pairs at 3.77 Å and none at 5.40 Å)", "energy_meV_per_magnetic_atom": -0.8}, {"order": "spins opposed in 1/4 of the Cu–Cu pairs at 3.77 Å and half at 5.40 Å", "energy_meV_per_magnetic_atom": -0.6}, {"order": "spins opposed in half of the Cu–Cu pairs at 3.77 Å and none at 5.40 Å", "energy_meV_per_magnetic_atom": -0.4}, {"order": "spins opposed in half of the Cu–Cu pairs at 3.77 Å and all at 5.40 Å", "energy_meV_per_magnetic_atom": -0.4}, {"order": "parallel spins", "energy_meV_per_magnetic_atom": 0}]}, "ground_state": {"method": "r²SCAN+U", "program": "dft", "energy_above_hull_meV_per_atom": 72}, "notes_on_the_results": {"notes": ["By their coarse meshes of k-points, the list's energies can be several meV off.", "The lowest orders that were compared lie within 1 meV per magnetic atom of each other, so in this method the crystal would order only below about 10 K, if at all, unless other pairs of spins couple more strongly.", "The crystal lies 72 meV per atom above another structure of this formula, a measured one (COD 1534090) in space group I4/mcm.", "Spins are opposed in all of the Cu–Cu pairs at 3.77 Å and in none at 5.40 Å. The spins form alternating (001) layers, 2.6 Å apart.", "This is the lowest state found from seven collinear starts. The list's distances and energies, per Cu, are from rougher runs with fewer k-points, on the structure relaxed from parallel spins. With the full k-points, and relaxed only where that promised a gain, this state lies 0.8 meV per Cu below parallel spins. Relaxing this order promised next to no gain, so its structure is the one to which the parallel start relaxed. The list leaves out further states, from −0.2 up.", "The electrons with a U may settle in several states, and this is the lowest that a search found in this cell."]}}